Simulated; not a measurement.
{"formula": "Tl2PbBr2F2", "space_group": "I4/mmm", "property": "spin–orbit splittings at the band edges", "method": {"name": "r²SCAN with spin–orbit coupling", "program": "dft", "known_error": "In our tests on 11 semiconductors with no atom heavier than tellurium, r²SCAN's split-off energies were typically 5% under the measured ones (in Carrier and Wei, arXiv:cond-mat/0403409), while its gaps are usually too narrow, and its spin splittings have had only one test against measurement (Sakano et al., arXiv:1205.3005)."}, "notes": ["The bands, and so the gap, were made self-consistent with spin–orbit coupling, with no atom moved.", "The crystal has an inversion, which with time reversal keeps every level twofold, so no band's spins are split.", "Coordinates of k are in the reciprocal axes of the conventional cell.", "The remaining notes are on the crystal's structure and ground state.", "Without spin–orbit coupling, the gap in r²SCAN+rVV10 of a halide of Tl or Pb is typically about 10% too narrow.", "With spin–orbit coupling a gap in r²SCAN+rVV10 is usually too narrow, so it needn't be nearer the real one than the gap without."], "values": {"r²SCAN_gap_without_the_coupling_eV": 2.9, "r²SCAN_gap_with_the_coupling_eV": 2.54, "valence_top_at": "zone-boundary point k = (0.5, 0.5, 0)", "conduction_bottom_at": "near k = (0.5, 0.19, 0.5)", "valence_spin_splitting_meV": 0, "valence_spin_splitting_coefficient_α_eV_Å": 0, "conduction_spin_splitting_meV": 0, "conduction_spin_splitting_coefficient_α_eV_Å": 0}, "structure": {"cell": {"a": 4.744, "c": 16.81}, "sites": [["Tl", "4e", 0, 0, 0.3699], ["Pb", "2a", 0, 0, 0], ["Br", "4e", 0, 0, 0.1803], ["F", "4c", 0, 0.5, 0]], "relaxed_in": "r²SCAN+rVV10", "starting_structure": "a calculated one from the Alexandria database"}, "ground_state": {"method": "r²SCAN+rVV10", "program": "dft", "energy_above_hull_meV_per_atom": 80, "magnetic_order": "none"}, "notes_on_the_results": {"notes": ["Without the coupling, neither edge is a threefold level that lies clear of the other bands, so no split-off energy is given."]}, "run_times": {"this_property": ["r²SCAN single point, 2 runs (7 atoms): 8 s (75 k-points) and 11 s (243 k-points) on 4 vCPUs (Intel Xeon).", "r²SCAN single point with band energies, 2 runs (7 atoms, 75 k-points): 4 s (bands at 13 k-points) and 8 s (bands at 40 k-points) on 4 vCPUs (Intel Xeon).", "r²SCAN+SOC single point with band energies (7 atoms, 75 k-points, with a search for the band edges over many further k-points): 7 s on 16 vCPUs (AMD EPYC).", "Together these used 3.9 vCPU-minutes."]}}